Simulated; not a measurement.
{"formula": "Cs4Mn2PdF12", "space_group": "I4_1/amd", "property": "refractive index and optical absorption", "method": {"name": "r²SCAN+U by independent particles, moved to HSE06's gap, without excitons, local fields, phonons or spin–orbit coupling", "program": "dft", "known_error": "We have no test on magnets, and in our tests on 54 other crystals with direct gaps over 1.2 eV, it missed the refractive index measured below the gap by 3% on average."}, "notes": ["The onsets share the error of HSE06's gap. In our tests on 44 magnetic insulators of 3d metals, HSE06 missed the measured gap, mostly an edge of absorption, by 0.7 eV on average, and was usually too wide.", "Coordinates of k are in the reciprocal axes of the conventional cell.", "The remaining notes are on the crystal's structure and ground state.", "In our tests on five chlorides and bromides, the gap in r²SCAN with a U was up to 1.5 eV too narrow. We have tested no fluoride, whose gap may be several eV too narrow.", "r²SCAN+U can choose the wrong magnetic order, or give one to a crystal that really has none."], "caution": "Some of these results are doubtful; see the notes after them.", "values": {"refractive_index_at_long_wavelengths": 1.59, "electronic_permittivity": 2.52, "refractive_index_at_589_nm": 1.61, "refractive_index_at_589_nm_by_polarisation": {"across c": 1.62, "along c": 1.6}, "birefringence_at_long_wavelengths": 0.022, "birefringence_at_589_nm": 0.024, "abbe_number": 30, "onset_of_direct_absorption_at_1_per_μm_eV": 3.64, "onset_above_band_gap_eV": 0.07, "onset_of_direct_absorption_at_10_per_μm_eV": 4.17, "direct_absorption_at_589_nm_per_μm": 0, "efficiency_of_an_ideal_solar_cell_0.5_μm_thick_by_direct_absorption_percent": 0.7}, "structure": {"origin_choice": 2, "cell": {"a": 8.566, "c": 19.198}, "sites": [["Cs", "16f", 0.2581, 0, 0], ["Mn", "8e", 0, 0.25, 0.1231], ["Pd", "4a", 0, 0.75, 0.125], ["F", "8e", 0, 0.25, 0.0269], ["F", "8e", 0, 0.25, 0.2193], ["F", "16h", 0, 0.016, 0.8756], ["F", "16h", 0, 0.0368, 0.6269]], "relaxed_in": "r²SCAN+U (U = 1.7 eV on Mn)", "starting_structure": "a measured one from the Crystallography Open Database"}, "ground_state": {"method": "r²SCAN+U", "program": "dft", "energy_above_hull_meV_per_atom": 25, "magnetic_order": "antiferromagnetic"}, "notes_on_the_results": {"notes": ["Every transition is moved up by 1.81 eV, which makes the least direct gap 3.57 eV, as in HSE06. That is also its band gap. The calculated cell is nearly 4 copies of a smaller one, whose bands it folds together, so the least direct gap here may be an indirect gap of that smaller cell.", "The transition across r²SCAN+U's least direct gap, at the zone-boundary point k = (0.5, 0, 0.5) in this cell's folded zone, is weak: its Kane energy 2|p|²/m is 0.01 eV, as a mean over polarisations (0.02 across c and 0.00 along c). The first transition at that point whose mean Kane energy is 1 eV or more lies 1.04 eV higher.", "Some polarisation reaches 1 per μm at 3.59 eV, and at 3.76 eV all of them do, a spread of 0.17 eV. By axis, it is first reached at 3.59 eV across c and 3.76 eV along c.", "Up to 11 eV, the mean ε₂, smoothed by 0.1 eV, has 6 peaks, of which the lowest in energy and the most prominent are 0.86 at 4.2 eV, 1.7 at 4.8 eV, 1.1 at 7.0 eV and 2.5 at 8.2 eV.", "The shift exceeds the gap that it corrects, so the strength of the absorption near the edge is uncertain. Where that absorption is strong, the index is uncertain too, even at long wavelengths. In a magnet one shift for all transitions is crude, and those within an ion's own shell, which colour many such crystals, are missing."]}, "run_times": {"this_property": ["HSE06 single point with band energies (38 atoms, 16 k-points, bands at 2 k-points, spin-polarised): 91 s on 32 vCPUs (AMD EPYC).", "r²SCAN+U single point with independent-particle optics (38 atoms, 75 k-points, 336 bands, k·p interpolation between the k-points, spin-polarised): 2.9 min on 16 vCPUs (AMD EPYC).", "r²SCAN+U single point with independent-particle optics (38 atoms, 75 k-points, 1 k-point for the optics, 89 empty bands, spin-polarised): 2.7 min on 16 vCPUs (AMD EPYC).", "Together these used 2.3 vCPU-hours."]}}